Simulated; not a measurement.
{"formula": "HfZr3O8", "space_group": "P-1", "property": "orbital make-up of the electronic states", "method": {"name": "r²SCAN, with Löwdin's projections of the states", "program": "our DFT code", "known_error": "In our tests on 61 crystals, our DFT code and VASP agreed within 0.05 eV on a centre and 1 point on a share nine times in ten, but another choice of orbitals often changes a share by 10 to 60% of itself, and typically moves a centre by 0.1 eV, or by 0.3 for an early metal's d and 0.7 for a metal's p."}, "notes": ["Our DFT code projects the states on free atoms' orbitals, made orthogonal by Löwdin's method, and our own script averages over energy, so counts and shares are approximate.", "A shell's centre is the mean energy of the middle 80% of its filled states, over all its element's atoms, and its marks are the means around their 10% and 90% points. Its count includes its share of the bonds, so a formally empty shell has one too.", "What a shell has below the lowest energy that is counted, as in the 2s bands of N, O and F, is left out, so its count can be short.", "Energies are from the valence-band top, and states are counted down to −12 eV. A shell may have gaps between its marks, so its centre is a mean and needn't be a level. Weight in a distant band can pull a mark far out, and the centre too.", "The shares of the highest filled and the lowest empty state are means over any states that are degenerate with them. Those within 0.3 eV can differ, since a flatter band nearby can outweigh that state.", "The rest of the states lies in shells that aren't named, such as most elements' outer s, or in no orbital, as between the atoms. Most metals' empty p shells aren't projected on, so their neighbours' counts and shares take in part of that weight.", "These states are calculated without spin–orbit coupling, which would split Hf 5d.", "The remaining notes are on the crystal's structure and ground state.", "The gap in r²SCAN is typically 20 to 30% too narrow, by our tests."], "structure": {"cell": {"a": 5.144, "b": 5.322, "c": 10.43, "alpha": 89.94, "beta": 89.92, "gamma": 80.59}, "sites": [["Hf", "2i", 0.2236, 0.2091, 0.2291], ["Zr", "2i", 0.2233, 0.2091, 0.7292], ["Zr", "2i", 0.2245, 0.7098, 0.021], ["Zr", "2i", 0.224, 0.7095, 0.5214], ["O", "2i", 0.0488, 0.9766, 0.8782], ["O", "2i", 0.0497, 0.4786, 0.8709], ["O", "2i", 0.052, 0.9795, 0.3781], ["O", "2i", 0.0527, 0.4774, 0.3706], ["O", "2i", 0.4295, 0.3435, 0.583], ["O", "2i", 0.4305, 0.3447, 0.0842], ["O", "2i", 0.4308, 0.8467, 0.1667], ["O", "2i", 0.4322, 0.8427, 0.6669]], "relaxed_in": "r²SCAN", "starting_structure": "an ordered model of a disordered alloy, made by putting other elements into a structure from the Materials Project or the Crystallography Open Database and relaxing it with the learned potential PET-OMat"}, "values": {"filled_shells": {"Hf 5d": {"electrons_per_atom": 1.6, "centre_eV": -3.33, "lower_mark_eV": -4.5, "upper_mark_eV": -1.4}, "Zr 4d": {"electrons_per_atom": 1.7, "centre_eV": -3.29, "lower_mark_eV": -4.6, "upper_mark_eV": -1.3}, "O 2p": {"electrons_per_atom": 4.9, "centre_eV": -2.3, "lower_mark_eV": -4.3, "upper_mark_eV": -0.7}}, "shares_within_0.3_eV_of_the_valence_band_top_percent": {"O 2p": 97, "Zr 4d": 1, "the rest": 1}, "shares_within_0.3_eV_of_the_conduction_band_bottom_percent": {"Zr 4d": 77, "O 2p": 11, "Hf 5d": 9, "the rest": 3}, "shares_of_the_highest_filled_state_percent": {"O 2p": 99, "the rest": 1}, "shares_of_the_lowest_empty_state_percent": {"Zr 4d": 74, "Hf 5d": 12, "O 2p": 10, "the rest": 4}}, "ground_state": {"method": "r²SCAN", "program": "our DFT code", "energy_above_hull_meV_per_atom": 0, "magnetic_order": "none"}, "run_times": {"this_property": ["Our DFT code, r²SCAN single point with density of states (24 atoms, 75 k-points, 726-point k-mesh for the density of states): 69 s on 16 vCPUs (AMD EPYC)."]}}